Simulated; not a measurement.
{"formula": "K2ZnGe2O6", "space_group": "C222_1", "property": "dielectric response", "method": {"name": "r²SCAN perturbation theory, at 0 K", "program": "dft", "known_error": "In our tests against measurements, in r²SCAN, electronic permittivities of main-group and closed-shell compounds were typically 4% too high (65 crystals), and static ones under 20 were 4% off (85, mostly measured at room temperature)."}, "notes": ["The indices and the reflectance, at normal incidence, hold well below the gap and above the vibrations, and the polarisability is by Clausius and Mossotti's relation. A single permittivity is a mean over directions, and the single index and the reflectance follow from the mean electronic permittivity. The principal indices are listed lowest first, and the birefringence is their spread.", "Tensors have x along a and y in the plane of a and b, and a Born tensor is that of the atom at its site's listed position, with a row for each direction of the field. An element's sites are numbered in the structure's order.", "The listed frequencies are harmonic, at Γ and transverse, with each degenerate set given once. Stability away from Γ wasn't calculated.", "The static permittivity is for a cell that keeps its shape, so it leaves out any part from a piezoelectric strain.", "The remaining notes are on the crystal's structure and ground state.", "The gap in r²SCAN is typically 20 to 30% too narrow, by our tests."], "structure": {"cell": {"a": 6.376, "b": 9.806, "c": 10.825}, "sites": [["K", "8c", 0.111, 0.1739, 0.0764], ["Zn", "4b", 0, 0.7989, 0.25], ["Ge", "8c", 0.1596, 0.4907, 0.8606], ["O", "4a", 0.5057, 0, 0], ["O", "4b", 0, 0.426, 0.25], ["O", "8c", 0.1199, 0.0918, 0.6178], ["O", "8c", 0.2121, 0.3232, 0.8224]], "relaxed_in": "r²SCAN", "starting_structure": "a calculated one from the Materials Project"}, "values": {"static_permittivity": 9.41, "electronic_permittivity": 2.81, "ionic_permittivity": 6.6, "refractive_index": 1.68, "principal_refractive_indices": [1.654, 1.685, 1.686], "birefringence": 0.032, "reflectance_below_the_gap": 0.064, "electronic_polarisability_Å3_per_formula_unit": 15.2, "static_permittivity_tensor": [[7.16, 0, 0], [0, 8.28, 0], [0, 0, 12.8]], "electronic_permittivity_tensor": [[2.74, 0, 0], [0, 2.84, 0], [0, 0, 2.84]], "born_charges_e": [{"site": "K", "mean": 1.2, "tensor": [[1.24, 0.08, 0.09], [0.11, 1.15, 0], [0.04, 0.03, 1.21]]}, {"site": "Zn", "mean": 2.05, "tensor": [[1.95, 0, 0.46], [0, 2.39, 0], [-0.03, 0, 1.82]]}, {"site": "Ge", "mean": 3.02, "tensor": [[2.74, 0.13, 0.5], [0.18, 2.89, 0.22], [-0.1, -0.12, 3.43]]}, {"site": "O1", "mean": -1.83, "tensor": [[-1.48, 0, 0], [0, -1.18, -0.18], [0, -0.13, -2.83]]}, {"site": "O2", "mean": -1.75, "tensor": [[-1.76, 0, 0.94], [0, -1.38, 0], [0.9, 0, -2.11]]}, {"site": "O3", "mean": -1.78, "tensor": [[-1.88, 0.58, 0.16], [0.58, -1.84, -0.19], [0.19, -0.22, -1.62]]}, {"site": "O4", "mean": -1.68, "tensor": [[-1.45, -0.18, -0.16], [-0.16, -2.12, -0.36], [-0.16, -0.33, -1.46]]}], "infrared_active_frequencies_cm-1": [29, 59, 73, 86, 88, 95, 95, 107, 110, 111, 116, 122, 135, 147, 156, 163, 165, 177, 178, 191, 213, 225, 227, 244, 257, 273, 281, 310, 319, 322, 397, 406, 416, 443, 448, 486, 540, 569, 698, 756, 759, 762, 774, 776, 777, 805, 843, 860], "permittivity_that_each_adds": [1.65, 0.01, 0.0, 0.84, 0.54, 0.0, 0.39, 0.0, 0.12, 0.01, 0.05, 0.05, 0.02, 0.02, 0.31, 0.22, 0.17, 0.03, 0.15, 0.04, 0.08, 0.05, 0.11, 0.0, 0.22, 0.03, 0.24, 0.01, 0.11, 0.05, 0.19, 0.02, 0.23, 0.01, 0.0, 0.0, 0.07, 0.08, 0.16, 0.0, 0.06, 0.11, 0.1, 0.0, 0.0, 0.01, 0.01, 0.01], "other_optical_frequencies_cm-1": [57, 88, 103, 132, 156, 169, 219, 276, 320, 436, 463, 546, 567, 766, 813], "highest_polar_longitudinal_frequency_cm-1": 870}, "ground_state": {"method": "r²SCAN", "program": "dft", "energy_above_hull_meV_per_atom": 0, "magnetic_order": "none"}, "notes_on_the_results": {"notes": ["Of the 6.60 that the ions add to the mean permittivity, 1.65 comes from the vibration at 29 cm⁻¹ (kinetic energy 37% O, 30% Ge, 19% K and 14% Zn), 0.84 from that at 86 cm⁻¹ (80% K) and 0.54 from that at 88 cm⁻¹ (82% K). The polar vibrations' mean frequency, weighted by what each adds and taken over inverse squares, is 53 cm⁻¹.", "The lowest optical vibration's kinetic energy is 37% O, 30% Ge, 19% K and 14% Zn, and the highest one's 93% O."]}, "run_times": {"this_property": ["r²SCAN DFPT Γ-point phonons, permittivity and Born charges with their ground state (22 atoms, 32 k-points, further k-points of its own for the field's response): 3.9 min on 4 vCPUs (Intel Xeon 6975P-C)."]}}